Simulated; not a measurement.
{"formula": "Y5Pt2O12", "space_group": "C2/m", "property": "relaxed structure and formation energy", "method": {"name": "r²SCAN", "program": "our DFT code", "known_error": "On oxides and halides in our tests, it missed measured formation enthalpies by 0.07 eV per atom and volumes by 1% on average. Its competing phases and elements may have used any of our builds. Put on one zero, their energies agreed within 0.13 meV per atom in nine of ten, but about one magnetic run in fifty ended in another state."}, "notes": ["A learned potential took the relaxation's first steps, and DFT finished it. No distortion of lower symmetry was looked for, except any that an order of spins or orbitals brings, so the crystal may be unstable against one.", "The values with spin–orbit coupling rest on a further run, with no atom moved and the spins started along c. All the others leave it out. In our tests on six compounds, our DFT code and VASP differed by 0.01 eV per atom on average in the coupling's effect on the formation energy.", "The hull is built from a list of measured and predicted phases of these elements, in the same method. Most of those were relaxed by a learned potential and then loosely by DFT, which in a few left the potential's cell as it was.", "In our tests the cohesive energies of 22 transition metals missed by 0.4 eV per atom on average, and a compound carries its elements' errors in proportion.", "The states at the Fermi level are averaged over about 0.1 eV.", "A label such as Y1 counts that element's sites, in the structure's order.", "The formation energy is relative to hcp Y (ferromagnetic in r²SCAN, unlike the real metal; the moments lower that metal by about 40 meV per Y atom), fcc Pt and O₂ molecules.", "Our list of phases has no other structure of this formula, so none was compared.", "Without a U, r²SCAN can turn an insulating oxide or halide with moments into a metal.", "r²SCAN can give a metal moments that are too large, or that the real one lacks, and can choose the wrong order."], "caution": "Some of these results are doubtful; see the notes after them.", "structure": {"cell": {"a": 12.388, "b": 5.925, "c": 7.18, "beta": 107.06}, "sites": [["Y", "2a", 0, 0, 0], ["Y", "4i", 0.2991, 0, 0.1391], ["Y", "4i", 0.3058, 0, 0.6666], ["Pt", "4h", 0, 0.2479, 0.5], ["O", "4i", 0.0003, 0, 0.3179], ["O", "4i", 0.4997, 0, 0.3128], ["O", "8j", 0.1514, 0.249, 0.0726], ["O", "8j", 0.1671, 0.2636, 0.5857]], "relaxed_in": "r²SCAN", "before_relaxation": {"source": "a calculated one from the Alexandria database", "space_group": "C2/m", "cell": {"a": 12.495, "b": 5.995, "c": 7.258, "beta": 107.09}, "sites": [["Y", "2a", 0, 0, 0], ["Y", "4i", 0.2986, 0, 0.1389], ["Y", "4i", 0.3056, 0, 0.6666], ["Pt", "4h", 0, 0.248, 0.5], ["O", "4i", 0.0002, 0, 0.3171], ["O", "4i", 0.4998, 0, 0.312], ["O", "8j", 0.1514, 0.249, 0.0726], ["O", "8j", 0.168, 0.2651, 0.5863]]}}, "values": {"formation_energy_eV_per_atom": -2.797, "energy_above_hull_meV_per_atom": 33, "cohesive_energy_eV_per_atom": 6.27, "band_gap_eV": 0.0, "states_at_fermi_level_per_eV_per_atom": 0.29, "unenhanced_sommerfeld_coefficient_mJ_per_K2_per_mol_of_atoms": 0.68, "density_g_per_cm3": 6.77, "volume_Å3_per_atom": 13.26, "magnetic_order": "ferromagnetic", "kind_of_order_is_decided_in_this_method": false, "net_moment_μB_per_formula_unit": 1.0, "formation_energy_with_spin_orbit_eV_per_atom": -2.81, "band_gap_with_spin_orbit_eV": 0.0, "states_at_fermi_level_with_spin_orbit_per_eV_per_atom": 0.42, "dimensions_of_bonding": 3, "is_polar": false, "nearest_neighbours_Å": {"Pt–O": 1.97, "Y–O": 2.27}, "neighbours": {"Y1": "6 O (2 at 2.28 and 4 at 2.32 Å) [YO₆ octahedron, angles 79 to 101°]", "Y2 and Y3": "7 O at 2.27 to 2.43 Å", "Pt": "6 O (2 at 1.97, 2 at 1.98 and 2 at 2.01 Å) [PtO₆ octahedron, angles 83 to 96°]", "O1": "2 Pt at 1.97 Å (97° apart) and 1 Y at 2.28 Å", "O2": "2 Pt at 2.01 Å (96° apart) and 2 Y at 2.37 and 2.43 Å", "O3": "4 Y (1 at 2.29, 1 at 2.32 and 2 at 2.33 Å)", "O4": "1 Pt at 1.98 Å and 3 Y (1 at 2.27, 1 at 2.36 and 1 at 2.39 Å)"}, "shortest_distances_of_other_pairs_Å": {"Pt–Pt": 2.94, "Y–Pt": 3.34, "Y–Y": 3.42}, "lowest_mixture_of_other_formulas": [{"formula": "Y2Pt2O7", "space_group": "Fd-3m", "share_of_atoms": 0.579, "formation_energy_eV_per_atom": -2.247, "structure_is_from": "the Materials Project"}, {"formula": "Y2O3", "space_group": "Ia-3", "share_of_atoms": 0.395, "formation_energy_eV_per_atom": -3.871, "structure_is_from": "the Materials Project"}, {"formula": "O2", "space_group": "C2/m", "share_of_atoms": 0.026, "formation_energy_eV_per_atom": -0.028, "structure_is_from": "the Materials Project"}], "energy_above_that_mixture_meV_per_atom": 33}, "notes_on_the_results": {"notes": ["Through its 6 O, Y1 shares edges with 2 Y, and corners with 8 Y (Y–O–Y 124 to 127°) and 4 Pt. Through its 7 O, Y2 shares edges with 7 Y and 2 Pt, and corners with 3 Y. Through its 7 O, Y3 shares edges with 6 Y and 2 Pt, and corners with 3 Y and 2 Pt. Through its 6 O, Pt shares edges with 4 Y and 2 Pt, and corners with 4 Y.", "The relaxed crystal is itself among the listed phases, one from Alexandria.", "The magnetic order is undecided, since the lowest states are too close to rank with confidence.", "It has no gap, as the valence and conduction bands overlap, by at least 0.25 eV.", "With spin–orbit coupling it has no gap, as the valence and conduction bands, of both spins together, overlap by at least 0.19 eV. Without it there is none, as they overlap by at least 0.25 eV. The two overlaps come from different k-points, so a change in them needn't all be the coupling's."]}, "run_times": {"relaxation_and_ground_state": ["The learned potential PET-MAD, first guess at the structure, which DFT may not use (19 atoms): 18 s on 4 vCPUs (AMD EPYC).", "Our DFT code, r²SCAN single point (19 atoms, 48 k-points, spin-polarised): 31 s on 4 vCPUs (AMD EPYC).", "Our DFT code, r²SCAN single point, 17 runs: from 8 s (19 atoms, 120 k-points, light settings) to 2.9 min (38 atoms, 64 k-points, spin-polarised, light settings) on 16 vCPUs, summing to 10 min.", "Our DFT code, r²SCAN relaxation (19 atoms, 180 k-points, spin-polarised, 6 steps): 31 s on 16 vCPUs (AMD EPYC).", "Our DFT code, r²SCAN single point with band energies, 5 runs (19 atoms, 392 k-points, spin-polarised): from 29 s (bands at 17 k-points) to 58 s (bands at 283 k-points) on 16 vCPUs (AMD EPYC), summing to 3.2 min.", "Our DFT code, r²SCAN single point with density of states (19 atoms, 75 k-points, 600-point k-mesh for the density of states, spin-polarised): 23 s on 16 vCPUs (AMD EPYC).", "Our DFT code, r²SCAN+SOC single point with density of states (19 atoms, 75 k-points, 600-point k-mesh for the density of states): 4.6 min on 16 vCPUs (AMD EPYC).", "Our DFT code, r²SCAN+SOC single point with band energies (19 atoms, 75 k-points, bands at 21 k-points): 2.6 min on 16 vCPUs (AMD EPYC).", "Together these used 5.9 vCPU-hours."]}}